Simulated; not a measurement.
{"formula": "SrCaMgAsP", "space_group": "Cmc2_1", "property": "dielectric response", "method": {"name": "r²SCAN perturbation theory for the field, and r²SCAN+rVV10 finite displacements for the vibrations, at 0 K", "program": "dft", "known_error": "In our tests against measurements, in r²SCAN, electronic permittivities of main-group and closed-shell compounds were typically 4% too high (65 crystals), and static ones under 20 were 4% off (85, mostly measured at room temperature)."}, "notes": ["In our tests on crystals that have gaps under 1.5 eV and no Pb or Bi, the electronic permittivity was up to 40% off.", "The indices and the reflectance, at normal incidence, hold well below the gap and above the vibrations, and the polarisability is by Clausius and Mossotti's relation. A single permittivity is a mean over directions, and the single index and the reflectance follow from the mean electronic permittivity. The principal indices are listed lowest first, and the birefringence is their spread.", "Tensors have x along a and y in the plane of a and b, and a Born tensor is that of the atom at its site's listed position, with a row for each direction of the field.", "The listed frequencies are harmonic, at Γ and transverse, with each degenerate set given once. Stability away from Γ wasn't calculated.", "The static permittivity is for a cell that keeps its shape, so it leaves out any part from a piezoelectric strain.", "The remaining notes are on the crystal's structure and ground state.", "The gap in r²SCAN+rVV10 is typically 20 to 30% too narrow, by our tests."], "structure": {"cell": {"a": 4.305, "b": 16.632, "c": 7.163}, "sites": [["Sr", "4a", 0, 0.2038, 0], ["Ca", "4a", 0, 0.0328, 0.3295], ["Mg", "4a", 0, 0.4041, 0.1667], ["As", "4a", 0, 0.4405, 0.5368], ["P", "4a", 0, 0.168, 0.5753]], "relaxed_in": "r²SCAN+rVV10", "starting_structure": "a calculated one from the Open Quantum Materials Database"}, "values": {"static_permittivity": 14.2, "electronic_permittivity": 7.34, "ionic_permittivity": 6.88, "refractive_index": 2.71, "principal_refractive_indices": [2.686, 2.712, 2.728], "birefringence": 0.042, "reflectance_below_the_gap": 0.212, "electronic_polarisability_Å3_per_formula_unit": 20.8, "static_permittivity_tensor": [[13.4, 0, 0], [0, 14.1, 0], [0, 0, 15.2]], "electronic_permittivity_tensor": [[7.35, 0, 0], [0, 7.21, 0], [0, 0, 7.44]], "born_charges_e": [{"site": "Sr", "mean": 2.4, "tensor": [[2.26, 0, 0], [0, 2.96, 0.31], [0, 0.31, 1.99]]}, {"site": "Ca", "mean": 2.03, "tensor": [[2.29, 0, 0], [0, 1.55, 0.17], [0, 0.13, 2.25]]}, {"site": "Mg", "mean": 1.65, "tensor": [[1.8, 0, 0], [0, 1.49, 0.1], [0, -0.06, 1.66]]}, {"site": "As", "mean": -2.99, "tensor": [[-3.17, 0, 0], [0, -2.72, -0.35], [0, -0.12, -3.07]]}, {"site": "P", "mean": -3.1, "tensor": [[-3.18, 0, 0], [0, -3.28, 0.13], [0, -0.01, -2.84]]}], "infrared_active_frequencies_cm-1": [83, 102, 103, 107, 125, 136, 142, 165, 168, 182, 185, 188, 191, 205, 219, 222, 232, 242, 278, 297, 323, 342], "permittivity_that_each_adds": [0.64, 0.4, 0.01, 0.08, 0.04, 0.0, 1.37, 0.0, 0.19, 0.03, 0.02, 0.96, 0.04, 0.99, 0.05, 0.06, 0.76, 0.43, 0.01, 0.35, 0.01, 0.41], "other_optical_frequencies_cm-1": [92, 134, 168, 172, 342], "highest_polar_longitudinal_frequency_cm-1": 376}, "ground_state": {"method": "r²SCAN+rVV10", "program": "dft", "energy_above_hull_meV_per_atom": 1, "magnetic_order": "none"}, "notes_on_the_results": {"notes": ["Of the 6.88 that the ions add to the mean permittivity, 1.37 comes from the vibration at 142 cm⁻¹ (kinetic energy 47% As and 43% Sr), 0.99 from that at 205 cm⁻¹ (55% Ca, 24% P and 10% Mg) and 0.96 from that at 188 cm⁻¹ (52% Ca, 25% P and 13% As). The lowest vibration that adds 0.1 or more is at 83 cm⁻¹ (63% Sr and 26% As), and adds 0.64. The polar vibrations' mean frequency, weighted by what each adds and taken over inverse squares, is 151 cm⁻¹.", "The lowest optical vibration's kinetic energy is 63% Sr and 26% As, and the highest one's 58% Mg and 42% P."]}, "run_times": {"this_property": ["r²SCAN+rVV10 finite-difference Γ-point phonons with their ground state (10 atoms, 60 k-points): 76 s on 16 vCPUs (Intel Xeon).", "r²SCAN DFPT permittivity and Born charges with their ground state (10 atoms, 60 k-points, 270-point k-mesh for the density and further k-points of its own for the field's response): 59 s on 16 vCPUs (AMD EPYC).", "Together these used 36 vCPU-minutes."]}}